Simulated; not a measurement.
{"material": "amorphous SiO₂/largely crystalline HfO₂ with an oxide layer of 75% Yb and 25% Ta", "family": "dipole layers between amorphous silica and largely crystalline hafnia", "design": {"dopant": "Yb", "codopant": "Ta", "share": 25}, "added_cations_1e14_per_cm2": {"Ta": 1.81, "Yb": 5.44}, "method": "Learned potentials made this structure. NEP89 quenched the two films, and PET-MAD relaxed them, and then, with every mass set to 25 u, melted the middle of the stack at 5000 K, held it at 3200 K for 4.5 ps, cooled it to 1400 K in 9 ps and then to 100 K, and relaxed it. r²SCAN in VASP at 420 eV (PAW, Γ point, dipole correction) then relaxed it for up to 12 steps, towards 0.12 eV/Å. Atoms tagged 0 stayed where the potentials put them, and those tagged 2 moved as one body. A threshold shift is the vacuum step of a blank, which is the same stack with a layer of HfO₂, less this stack's. The learned potential is poor for open 4f shells, so it melted Lu in place of Yb, and only the DFT relaxation tells the two apart. There Yb is trivalent, with its 4f electrons held in the core, so their levels are left out of the gap. Our DFT code has no PAW file of Eu, Gd or Yb with 4f in the core, so VASP calculated these cells. The undoped ones are our DFT code's.", "check_against_measurements": "This method missed its check: for six elements, differences between mean shifts were 0.32 V off, where 0.25 was allowed and predicting no change gives 0.44. That supports a large change's direction, and not its size. The other quantities are unchecked. No measured shift was compared for Yb.", "limits": "There is no silicon channel, gate metal or fixed charge, and the layer was put at the interface by hand. The potentials have no explicit long-range electrostatics. PET-MAD's energies favour large dipoles more than r²SCAN's do, so it probably exaggerates differences between layers. The slab's free faces can set its gap. The melt's height is fixed by an assumed volume for each oxide, which the added thickness mostly repeats.", "note": "This is one small glass. Its step scatters from glass to glass by 0.6 to 1.2 V, depending on the layer, so only the mean of many is a prediction. A state's shares are of its weight inside VASP's PAW spheres, and another division would give other shares.", "zero_of_the_shifts": "The blank only adds HfO₂ to HfO₂, which should shift nothing, yet its vacuum step lies 0.26 ± 0.05 V from that of the stack with no layer, for an unknown cause. So the zero of these shifts is unsure by about that much, and those from the blank were mostly more negative than the measured ones.", "threshold_shift_of_all_cells_V": {"mean": 0.003, "standard_error": 0.075, "cells": 128, "mean_from_the_stack_with_no_layer": 0.268}, "r2SCAN": {"vacuum_step_hafnia_less_silica_eV": -1.382, "slab_gap_eV": 3.891, "highest_filled_state_shares": {"O": 0.92, "Si": 0.0, "Hf": 0.07, "Yb": 0.01, "Ta": 0.0}, "lowest_empty_state_shares": {"O": 0.17, "Si": 0.0, "Hf": 0.41, "Yb": 0.0, "Ta": 0.42}, "threshold_shift_V": 0.087, "largest_force_left_eV_per_angstrom": 0.232, "dopants": {"Ta": {"effective_coordination_number": 4.65, "oxygen_bond_angstrom": 1.936, "share_of_its_oxygens_on_Si": 0.09, "share_of_its_oxygens_on_Hf": 0.82}, "Yb": {"effective_coordination_number": 4.98, "oxygen_bond_angstrom": 2.189, "share_of_its_oxygens_on_Si": 0.62, "share_of_its_oxygens_on_Hf": 0.42}}, "Si_O_Si_bridges": 41, "oxygens_on_one_Si": 14, "O_O_bonds": 0}, "structure_from_the_learned_potentials": {"cell_angstrom": [10.5, 10.5, 29.0], "elements": "O O Si O O O O Si O O O Si O O O Si O Si Si O O O O O O O Si O Si Si O O O Si O O Si O Si O Si O O O O Si O O Si O Si O O O O Si O O Si O O Si Si O O Si Si O Si Si O O O O Hf O O O O O O O O O Hf Hf O Hf Hf O O Hf O Hf O O O Hf O Hf Hf O O O O O O Hf Hf O O O Hf Hf O O Hf O Hf O O Hf O O O Hf O O O O Hf Hf O Hf O O O Hf O O O O Hf Hf Yb O O O Yb Yb O O O O O Yb O Yb O Yb O O Ta Ta O O", "tags": "1000100110000110010010110010011010101111100110011111001110000100111100112212111222122212111221121121212122212211121212112222122111122211211121211111111111111111111111", "positions_angstrom": [[6.429, 9.027, 9.945], [10.329, 9.98, 5.495], [3.38, 1.358, 6.198], [6.757, 5.049, 8.392], [8.294, 8.779, 12.74], [6.169, 8.656, 5.695], [4.841, 9.188, 7.877], [3.678, 0.332, 11.44], [1.012, 8.505, 12.504], [3.032, 5.545, 5.27], [8.821, 7.913, 5.571], [7.364, 7.682, 6.238], [7.902, 3.769, 6.423], [6.696, 6.729, 12.448], [6.922, 3.873, 10.608], [0.332, 0.782, 6.313], [10.494, 8.426, 7.603], [4.411, 2.009, 9.121], [10.331, 9.633, 8.692], [9.469, 2.91, 8.419], [7.992, 3.963, 13.062], [4.723, 3.605, 9.019], [5.106, 5.726, 10.637], [5.655, 0.923, 9.085], [10.488, 4.592, 6.715], [1.016, 7.548, 5.304], [0.942, 4.377, 10.791], [3.54, 8.05, 5.932], [9.413, 3.357, 6.858], [5.185, 6.232, 12.227], [9.779, 4.312, 11.198], [0.295, 0.471, 7.917], [1.09, 2.764, 11.014], [10.304, 8.426, 5.973], [3.241, 8.5, 15.904], [1.853, 0.997, 5.878], [0.846, 9.774, 11.576], [10.213, 0.426, 11.857], [7.11, 3.08, 11.995], [7.999, 1.784, 11.635], [4.486, 3.401, 13.424], [9.912, 2.078, 5.991], [6.963, 6.157, 5.935], [8.294, 2.408, 18.417], [0.991, 4.755, 9.23], [3.625, 4.202, 6.036], [1.872, 6.428, 7.435], [2.971, 3.095, 13.149], [7.777, 8.414, 9.324], [3.961, 9.721, 10.275], [5.841, 4.616, 9.666], [0.762, 9.425, 9.984], [3.558, 1.579, 7.805], [3.666, 2.724, 5.346], [8.58, 8.226, 16.794], [5.222, 9.849, 9.276], [2.108, 0.292, 11.879], [4.324, 0.111, 5.731], [2.386, 6.914, 5.952], [5.187, 4.408, 6.403], [7.48, 7.823, 7.838], [8.164, 7.345, 12.101], [4.714, 9.126, 6.276], [2.556, 3.998, 7.259], [8.342, 7.381, 10.44], [9.425, 4.696, 12.775], [5.915, 1.509, 15.278], [3.79, 1.744, 10.598], [6.7, 4.818, 6.78], [1.29, 4.928, 7.671], [9.251, 6.299, 12.751], [8.789, 9.716, 9.177], [6.31, 5.89, 23.666], [1.06, 8.644, 21.905], [2.674, 9.013, 17.831], [1.052, 5.916, 21.714], [0.749, 8.322, 17.568], [0.659, 2.772, 19.004], [4.958, 5.156, 17.596], [4.564, 8.646, 21.894], [4.562, 0.67, 21.708], [6.31, 0.64, 23.661], [2.94, 1.897, 20.094], [2.807, 5.891, 23.66], [9.812, 9.764, 22.203], [8.058, 1.926, 23.298], [4.662, 9.708, 18.121], [8.059, 7.175, 23.296], [1.303, 1.021, 19.578], [2.382, 0.607, 17.703], [4.872, 2.799, 14.937], [4.56, 1.928, 23.292], [4.558, 3.394, 21.903], [6.365, 8.76, 17.924], [6.325, 4.764, 19.95], [9.81, 8.328, 23.73], [10.291, 6.316, 15.403], [7.79, 0.963, 19.691], [6.308, 8.331, 23.717], [4.624, 5.875, 19.48], [4.56, 7.18, 23.287], [3.512, 7.167, 18.241], [6.308, 3.081, 23.727], [6.127, 2.052, 19.814], [1.056, 3.391, 21.902], [9.807, 5.886, 23.666], [8.066, 8.64, 21.905], [4.072, 6.601, 16.361], [9.805, 4.51, 22.196], [9.806, 3.079, 23.723], [0.8, 5.552, 17.656], [9.666, 4.814, 20.112], [8.056, 6.051, 19.645], [2.806, 4.512, 22.196], [9.792, 10.339, 19.997], [2.813, 8.33, 23.717], [9.644, 9.409, 18.177], [9.813, 0.638, 23.674], [9.152, 1.873, 16.498], [10.054, 3.521, 16.307], [2.807, 3.08, 23.722], [2.813, 9.763, 22.192], [8.065, 0.665, 21.718], [4.561, 5.915, 21.71], [9.302, 7.504, 19.152], [1.058, 1.927, 23.294], [2.814, 0.639, 23.659], [5.702, 7.835, 16.167], [0.168, 4.131, 13.697], [6.313, 9.996, 20.065], [4.515, 0.839, 19.515], [6.31, 4.512, 22.197], [8.056, 3.387, 21.903], [1.057, 7.177, 23.294], [2.646, 5.911, 15.071], [10.346, 0.599, 17.481], [8.057, 5.915, 21.714], [1.005, 4.592, 19.376], [6.621, 0.41, 14.327], [2.625, 9.762, 19.87], [1.055, 0.668, 21.714], [2.161, 1.212, 14.954], [6.316, 9.763, 22.192], [0.989, 4.659, 15.645], [1.174, 1.958, 13.22], [6.315, 7.243, 19.213], [2.929, 4.847, 20.001], [2.436, 3.513, 16.527], [4.831, 9.343, 14.457], [9.674, 2.11, 10.266], [4.161, 7.387, 12.775], [4.601, 2.122, 17.809], [4.471, 10.497, 12.764], [7.746, 10.27, 17.987], [7.038, 2.208, 16.195], [2.104, 6.844, 13.106], [9.605, 1.278, 14.596], [8.434, 0.278, 13.182], [8.326, 5.518, 17.674], [6.336, 3.349, 18.074], [4.702, 0.526, 15.808], [5.673, 2.662, 12.565], [3.142, 1.797, 16.404], [9.681, 6.709, 17.102], [4.869, 4.981, 13.246], [1.72, 5.435, 11.674]]}, "structure_after_r2SCAN": {"cell_angstrom": [10.5, 10.5, 29.0], "elements": "O O Si O O O O Si O O O Si O O O Si O Si Si O O O O O O O Si O Si Si O O O Si O O Si O Si O Si O O O O Si O O Si O Si O O O O Si O O Si O O Si Si O O Si Si O Si Si O O O O Hf O O O O O O O O O Hf Hf O Hf Hf O O Hf O Hf O O O Hf O Hf Hf O O O O O O Hf Hf O O O Hf Hf O O Hf O Hf O O Hf O O O Hf O O O O Hf Hf O Hf O O O Hf O O O O Hf Hf Yb O O O Yb Yb O O O O O Yb O Yb O Yb O O Ta Ta O O", "tags": "1000100110000110010010110010011010101111100110011111001110000100111100112212111222122212111221121121212122212211121212112222122111122211211121211111111111111111111111", "positions_angstrom": [[6.419, 9.049, 9.943], [10.329, 9.98, 5.495], [3.38, 1.358, 6.198], [6.757, 5.049, 8.392], [8.299, 8.764, 12.654], [6.169, 8.656, 5.695], [4.841, 9.188, 7.877], [3.633, 0.352, 11.356], [0.914, 8.553, 12.502], [3.032, 5.545, 5.27], [8.821, 7.913, 5.571], [7.364, 7.682, 6.238], [7.902, 3.769, 6.423], [6.595, 6.803, 12.462], [6.924, 3.863, 10.573], [0.332, 0.782, 6.313], [10.494, 8.426, 7.603], [4.405, 2.022, 9.105], [10.331, 9.633, 8.692], [9.469, 2.91, 8.419], [7.911, 3.915, 13.026], [4.723, 3.605, 9.019], [5.083, 5.719, 10.638], [5.656, 0.942, 9.094], [10.488, 4.592, 6.715], [1.016, 7.548, 5.304], [0.879, 4.376, 10.772], [3.54, 8.05, 5.932], [9.413, 3.357, 6.858], [5.109, 6.237, 12.222], [9.699, 4.284, 11.125], [0.295, 0.471, 7.917], [1.035, 2.765, 10.991], [10.304, 8.426, 5.973], [3.052, 8.468, 15.668], [1.853, 0.997, 5.878], [0.817, 9.782, 11.525], [10.188, 0.442, 11.769], [7.053, 3.034, 11.943], [7.936, 1.732, 11.61], [4.4, 3.398, 13.311], [9.912, 2.078, 5.991], [6.963, 6.157, 5.935], [8.091, 2.462, 18.187], [0.977, 4.766, 9.221], [3.625, 4.202, 6.036], [1.872, 6.428, 7.435], [2.885, 3.119, 13.035], [7.756, 8.412, 9.319], [3.912, 9.737, 10.201], [5.834, 4.622, 9.659], [0.775, 9.375, 9.956], [3.558, 1.579, 7.805], [3.666, 2.724, 5.346], [8.599, 8.345, 16.282], [5.216, 9.866, 9.264], [2.075, 0.29, 11.797], [4.324, 0.111, 5.731], [2.386, 6.914, 5.952], [5.187, 4.408, 6.403], [7.48, 7.823, 7.838], [8.088, 7.325, 12.056], [4.714, 9.126, 6.276], [2.556, 3.998, 7.259], [8.268, 7.327, 10.404], [9.328, 4.655, 12.696], [5.874, 1.45, 15.078], [3.726, 1.769, 10.547], [6.7, 4.818, 6.78], [1.29, 4.928, 7.671], [9.141, 6.248, 12.678], [8.791, 9.703, 9.186], [6.028, 5.959, 23.311], [0.778, 8.713, 21.55], [2.43, 8.982, 17.576], [0.77, 5.985, 21.359], [0.525, 8.308, 17.36], [0.394, 2.843, 18.716], [4.731, 5.144, 17.321], [4.282, 8.714, 21.538], [4.28, 0.739, 21.353], [6.028, 0.708, 23.306], [2.649, 1.939, 19.712], [2.526, 5.96, 23.305], [9.531, 9.832, 21.848], [7.776, 1.996, 22.943], [4.357, 9.715, 17.934], [7.777, 7.244, 22.94], [0.996, 1.051, 19.205], [2.191, 0.558, 17.38], [4.744, 2.682, 14.784], [4.278, 1.997, 22.937], [4.277, 3.463, 21.548], [6.064, 8.855, 17.783], [6.083, 4.784, 19.627], [9.528, 8.397, 23.375], [10.262, 6.386, 15.082], [7.548, 0.981, 19.364], [6.026, 8.4, 23.362], [4.37, 5.884, 19.194], [4.278, 7.249, 22.932], [3.3, 7.169, 17.986], [6.026, 3.15, 23.372], [5.883, 2.058, 19.492], [0.774, 3.46, 21.547], [9.525, 5.955, 23.311], [7.784, 8.709, 21.55], [3.95, 6.616, 16.136], [9.523, 4.579, 21.84], [9.524, 3.148, 23.368], [0.621, 5.593, 17.409], [9.384, 4.918, 19.778], [7.777, 6.109, 19.277], [2.524, 4.581, 21.84], [9.51, 10.373, 19.685], [2.531, 8.399, 23.362], [9.402, 9.44, 17.838], [9.531, 0.707, 23.319], [9.029, 1.994, 16.33], [9.749, 3.708, 16.135], [2.525, 3.149, 23.367], [2.531, 9.832, 21.836], [7.783, 0.734, 21.362], [4.279, 5.984, 21.355], [8.903, 7.649, 18.802], [0.776, 1.996, 22.939], [2.532, 0.708, 23.304], [5.55, 7.886, 16.009], [0.08, 4.083, 13.588], [6.089, 9.999, 19.721], [4.22, 0.918, 19.204], [6.028, 4.581, 21.842], [7.774, 3.456, 21.548], [0.775, 7.246, 22.939], [2.516, 5.826, 14.981], [10.199, 0.671, 17.326], [7.775, 5.984, 21.358], [0.736, 4.648, 19.129], [6.617, 0.397, 14.128], [2.313, 9.804, 19.576], [0.773, 0.738, 21.358], [2.312, 0.826, 14.572], [6.034, 9.832, 21.837], [0.824, 4.649, 15.475], [1.132, 1.934, 13.157], [6.005, 7.261, 18.965], [2.662, 4.886, 19.694], [2.101, 3.222, 16.022], [4.702, 9.288, 14.275], [9.611, 2.105, 10.248], [4.045, 7.36, 12.781], [4.392, 2.139, 17.503], [4.483, 10.524, 12.638], [7.52, 10.286, 17.647], [6.959, 2.263, 15.944], [1.927, 6.863, 13.124], [9.651, 1.345, 14.489], [8.471, 0.233, 13.13], [8.082, 5.644, 17.317], [6.111, 3.38, 17.79], [4.76, 0.412, 15.685], [5.58, 2.672, 12.445], [3.063, 1.632, 16.064], [9.52, 6.781, 16.735], [4.834, 4.978, 13.249], [1.604, 5.467, 11.668]]}, "run_times": ["melt and quench of 2 cells with the learned potential PET-MAD, 64 runs (166 atoms): 2,061 to 5,567 s each on 4 vCPUs (AMD EPYC, Intel Xeon).", "r²SCAN relaxation in VASP, 128 runs (166 atoms): 935 to 7,889 s each on 16 vCPUs (AMD EPYC, Intel Xeon).", "HSE06 single point in VASP, 4 runs (166 atoms): 1,552 to 1,945 s each on 16 vCPUs (AMD EPYC)."]}